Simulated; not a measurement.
{"formula": "Ba(OH)Br", "space_group": "Pnma", "property": "point defect", "of": {"defect": "N on O's site"}, "method": {"name": "HSE06 supercell at one k-point, with the atoms held where r²SCAN left them after a search in PBEsol, and corrected for its size", "program": "VASP 6.6.1, with our DFT code for the band gap and the permittivities, and pydefect 0.10.1 for the correction"}, "notes": ["Charges from +3 to −1 were calculated, in a supercell of 64 atoms whose images lie 11.6 Å apart. There, at one mean-value k-point, away from Γ, VASP relaxed 18 defect structures with PBEsol, and then, with r²SCAN, the best at each charge that the defect held. A relaxation stops, often at its first step in the second functional, once it is predicted to gain under 4 meV more in the first or 8 meV in the second, and that gain is counted. One that runs out of steps may have up to 50 meV left. The size correction (after Kumagai and Oba) uses a static permittivity of 7.3 to 12.3 by axis.", "Only the nearest neighbours are listed, so longer bonds may be left out.", "The remaining notes are on the crystal's structure and ground state.", "The gap in r²SCAN is typically 20 to 30% too narrow, by our tests."], "caution": "Some of these results are doubtful; see the notes after them.", "structure": {"cell": {"a": 7.606, "b": 4.391, "c": 10.523}, "sites": [["Ba", "4c", 0.1966, 0.25, 0.0919], ["O", "4c", 0.3612, 0.25, 0.4624], ["H", "4c", 0.2645, 0.25, 0.4032], ["Br", "4c", 0.4654, 0.25, 0.8227]], "relaxed_in": "r²SCAN", "starting_structure": "a calculated one from the Materials Project"}, "values": {"host_band_gap_eV": 5.75, "stable_charges": [2, 1, 0, -1], "transition_levels": [{"charges": "+2/+1", "above_valence_band_eV": 1.44, "below_conduction_band_eV": 4.31}, {"charges": "+1/0", "above_valence_band_eV": 2.62, "below_conduction_band_eV": 3.12}, {"charges": "0/-1", "above_valence_band_eV": 3.25, "below_conduction_band_eV": 2.5}]}, "ground_state": {"method": "r²SCAN", "program": "our DFT code", "energy_above_hull_meV_per_atom": 0, "magnetic_order": "none"}, "notes_on_the_results": {"notes": ["VASP then ran HSE06 on five of the defect's structures and on the perfect cell, with the atoms held. Those are the states that were stable in r²SCAN or might become so, and the hybrid hasn't tested any other charge. The valence-band top is the perfect cell's highest level, moved by r²SCAN's step from its k-point to the true top, and the gap of 5.7 eV is HSE06's by our DFT code.", "As the Fermi level rises through the gap, the defect's charge goes from +2 to +1, then 0, then −1. (+2/+1) lies 1.44 eV above the valence-band top and 4.31 eV below the conduction-band bottom. (+1/0) lies 2.62 eV above the valence-band top and 3.12 eV below the conduction-band bottom. (0/−1) lies 3.25 eV above the valence-band top and 2.50 eV below the conduction-band bottom.", "Counting from the valence-band top, the study from r²SCAN's energies, in the same gap, has (+2/+1) at 1.40 eV; (+1/0) at 2.41 eV; (0/−1) at 3.26 eV.", "At a charge of −1, it has 1 H at 1.03 Å, where O had 1 H at 0.96 Å, and lies 0.4 Å off the site. At a charge of 0, with one unpaired electron and 90% of the atoms' spin on one N, it has 1 H at 1.03 Å, where O had 1 H at 0.96 Å, and lies 0.5 Å off the site. At a charge of +1, it has 1 H at 1.03 Å, where O had 1 H at 0.96 Å, and lies 0.7 Å off the site, and 2 H atoms have moved 1.5 to 1.7 Å off their sites. At a charge of +2, with one unpaired electron and 72% of the atoms' spin on one N, it has 1 H at 1.04 Å, where O had 1 H at 0.96 Å, and lies 0.8 Å off the site, and 2 H atoms have moved 1.5 to 1.9 Å off their sites.", "At a charge of +2, HSE06 leaves a force of 0.8 eV/Å, net of any in the perfect cell, on an atom, so that state might gain up to some tenths of an eV by relaxing.", "At a charge of +3 at least one starting structure didn't settle, or rearranged the whole cell, and is left out.", "HSE06 often makes so wide a gap too narrow, by a few tenths of an eV or, in the widest, by over 2 eV, so levels may lie further from one edge or both than is given, and one just inside the true gap may be missed."], "on_the_method": {"known_error": "Only two deep acceptors' levels were checked, which were 0.06 and 0.13 eV deeper than measured."}}, "run_times": {"this_property": ["Our DFT code, r²SCAN single point (16 atoms, 36 k-points): 8 s on 4 vCPUs (AMD EPYC).", "Our DFT code, HSE06 single point (16 atoms, 20 k-points): 41 s on 16 vCPUs (AMD EPYC).", "Our DFT code, r²SCAN single point with band energies (16 atoms, 72 k-points, bands at 4 k-points): 14 s on 4 vCPUs (AMD EPYC).", "Our DFT code, r²SCAN DFPT Γ-point phonons, permittivity and Born charges with their ground state (16 atoms, 36 k-points, further k-points of its own for the field's response): 35 s on 16 vCPUs (AMD EPYC).", "pydefect, finite-size charge corrections, 26 runs: 1 to 3 s each on 4 vCPUs, summing to 53 s.", "Its runs, timed or not, include those on the perfect crystal, and the semilocal search for the defect's structures."]}}